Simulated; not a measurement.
{"about": "The threshold displacement energy is the least kinetic energy that one atom of a crystal has to be given for a defect to be left behind. It decides which ions and electrons damage the crystal in plasma etching, ion implantation and electron microscopy, and it depends strongly on the direction of the kick.", "case": "O, bonded to 4 Al, in Al2O3 (corundum structure), kicked in one direction (random direction 1, along [−0.2 −0.8 1 −0.17], 61° from pointing at a bonded neighbour)", "series": ["Displacing O, bonded to 4 Al, in Al2O3 (corundum structure), as the kick's direction (indexed in hexagonal axes) changes", "Displacing an atom X, bonded to 4 A, in crystals A2X3 of the corundum structure, with the kick's direction fixed (random direction 1, along [−0.2 −0.8 1 −0.17], 61° from pointing at a bonded neighbour), as the crystal changes"], "method": "Born–Oppenheimer molecular dynamics in r²SCAN, in VASP (plane waves to 400 eV, the PAW files Al_GW, O_GW_new, the Γ point alone, no spin, and Gaussian smearing of 0.1 eV), in a cell of 190 atoms at the lattice constants of r²SCAN. One atom of the relaxed crystal is given the kick, and our own velocity Verlet integrator moves the atoms on VASP's forces. Friction on the half of the atoms that lie farthest from the kick stands in for the rest of the crystal. A trajectory ends once every atom is back on a site of its own element, though not necessarily its first one, or once the damage has stopped changing. What is left is then relaxed, and counts as damage if an atom is still out of place and the cell lies over 0.5 eV above the perfect one. The kick is raised in strides of 20%, or more while no atom gets far, and the first stride that leaves damage is halved. Where an atom first went over 1.8 bonds and came back, at under two thirds of the threshold, the kicks 9.5% on either side are tried too.", "limits": "The nuclei are classical and start at rest, with no thermal or zero-point motion, which would blur the threshold. The electrons stay in their lowest state without spin, so excited states and doping play no part. The cell as a whole is neutral, though a vacancy and an interstitial in it can take opposite charges. Damage counts as lasting if it's still there at the end, however small the barrier to its healing, so much of it may not survive at room temperature. A stronger kick doesn't always leave more damage, and a narrow window of damage can be missed between the kicks that were tried, or below them.", "tests_of_the_method": "The cell's size, the friction and the rules for ending a trajectory were tested without DFT, on 180 thresholds in eight classical models of Si, diamond, SiC, GaN, CdTe, quartz and MgO, against longer runs in cells of about 4,000 atoms with no friction, and with the damage relaxed in both. Of the thresholds for any damage, 60% were the same and 86% within 20%, but 8% differed by over a factor of 1.5, and those for a vacancy and an interstitial did about as well. In the same models a search in steps of 9.5% found a lower window of damage in a tenth of the cases, a median 30% lower. The PAW files' errors at short range are from two free atoms' energy in r²SCAN, in VASP at 400 eV, less that with all electrons, in PySCF. Of 24 relaxed vacancy–interstitial pairs that were drawn at random (in Al2O3, AlN, GaAs, Ge, MgO, Si3N4, SiC, SiGe, SiO2), and run for 0.5 ps at about 250 K, 24 lasted. ", "lab_check": "In oxides this method missed its check against measurements. It sets r²SCAN's least threshold for a vacancy and an interstitial, over 10 to 16 directions, against one study's least threshold for each atom, as measured by irradiation with electrons: Al in Al2O3, 16.4 against 18 eV (−9%, Radiation Effects 74, 181 (1983)); O in Al2O3, 21.6 against 76 eV (−72%, Radiation Effects 74, 181 (1983)); O in MgO, 19.7 against 49 eV (−60%, J. Chem. Phys. 90, 807 (1989)). Other measurements for O in Al2O3 run from 40 to 90 eV. The median error is 60%, against a pass mark of 25%. Of the 3 pairs whose measured values differ by a factor of 1.5 or more, 3 are in the right order, against a mark of 80%, and the error in their log ratios is 81% of those ratios' size, against a mark of 50%. That is 3 of the 6 atoms that were planned, and the rest were left out for their cost and their little use in chips. Our damage may be among any element and has to last only a picosecond or less, whereas a measurement is put down to one element, and sees only defects that last far longer. The cause of the miss isn't known. These lowest pairs were each run for 0.5 ps at about 280 K and at 890 K. That of O in Al2O3 healed in one of its two runs, but the next lowest, at 23.7 eV, lasted, as did the other two.", "crystal_in_r²SCAN": {"name": "Al2O3 (corundum structure)", "axes_in_which_directions_are_indexed_Å": {"a": [4.753, 0.0, 0.0], "b": [-2.376, 4.116, 0.0], "c": [0.0, 0.0, 12.973]}, "volume_per_atom_Å³": 8.46, "masses_Da": {"Al": 26.98, "O": 16.0}, "shortest_distance_between_the_supercell's_images_Å": 12.7, "the_struck_atom's_bonds_Å": {"Al": [1.85, 1.85, 1.97, 1.97]}, "the_struck_atom's_Bader_charge": -1.68, "mean_Bader_charges": {"Al": 2.52, "O": -1.68}}, "direction": {"name": "random direction 1, along [−0.2 −0.8 1 −0.17], 61° from pointing at a bonded neighbour", "unit_vector": [-0.184, -0.942, -0.282], "atoms_near_its_line": [{"element": "Al", "ahead_Å": 0.89, "aside_Å": 1.63}, {"element": "O", "ahead_Å": 2.14, "aside_Å": 1.68}, {"element": "O", "ahead_Å": 2.65, "aside_Å": 1.07}, {"element": "Al", "ahead_Å": 3.09, "aside_Å": 0.9}, {"element": "Al", "ahead_Å": 4.08, "aside_Å": 1.7}, {"element": "O", "ahead_Å": 4.52, "aside_Å": 0.93}]}, "threshold_displacement_energy_in_r²SCAN": {"for_any_lasting_damage": {"eV": 23.7, "between_eV": [22.6, 24.8]}, "for_a_vacancy_and_an_interstitial": {"eV": 23.7, "between_eV": [22.6, 24.8]}, "about": "Each is the middle of the two kicks that it lies between. The second needs an empty site: one that is left over when as many sites as possible are each given an atom of their own, within 0.8 of their shortest bond, or 0.65 for an atom of another element that has a nearer site. The second is usually sought up to three times the first, or 153 eV. The first also counts switched bonds and swapped atoms, if they cost over 0.5 eV. Either counts damage among any of the crystal's elements, and not only the struck one."}, "kicks_tried_in_r²SCAN": [{"kick_eV": 11.9, "outcome": "no damage: the crystal healed", "farthest_move_of_the_struck_atom_Å": 1.42, "most_kinetic_energy_of_another_atom_eV": 1.1, "fs": 74, "steps": 35, "drift_in_energy_as_percent_of_the_kick": 1.9}, {"kick_eV": 14.3, "outcome": "no damage: the crystal healed", "farthest_move_of_the_struck_atom_Å": 1.56, "most_kinetic_energy_of_another_atom_eV": 1.6, "fs": 77, "steps": 38, "drift_in_energy_as_percent_of_the_kick": 1.8}, {"kick_eV": 17.2, "outcome": "no damage: the crystal healed", "farthest_move_of_the_struck_atom_Å": 1.72, "most_kinetic_energy_of_another_atom_eV": 2.2, "fs": 71, "steps": 39, "drift_in_energy_as_percent_of_the_kick": 1.3}, {"kick_eV": 20.6, "outcome": "no damage: the crystal healed", "farthest_move_of_the_struck_atom_Å": 1.92, "most_kinetic_energy_of_another_atom_eV": 2.6, "fs": 65, "steps": 39, "drift_in_energy_as_percent_of_the_kick": 1.0}, {"kick_eV": 22.6, "outcome": "no damage: the crystal healed", "farthest_move_of_the_struck_atom_Å": 2.1, "most_kinetic_energy_of_another_atom_eV": 2.6, "fs": 77, "steps": 48, "drift_in_energy_as_percent_of_the_kick": 1.3}, {"kick_eV": 24.8, "outcome": "damage (empty sites: 1 O; atoms between sites or sharing one: 2 O)", "farthest_move_of_the_struck_atom_Å": 2.69, "most_kinetic_energy_of_another_atom_eV": 2.4, "stored_energy_eV": 11.4, "fs": 212, "steps": 75, "drift_in_energy_as_percent_of_the_kick": 1.2}], "course_of_the_weakest_damaging_kick_in_r²SCAN": {"kick_eV": 24.8, "columns": ["fs", "the struck atom's distance from its site, Å", "its kinetic energy, eV", "the cell's potential energy, eV"], "rows": [[2.62, 0.45, 23.3, 1.53], [3.97, 0.67, 21.61, 3.19], [6.12, 1.0, 18.15, 6.5], [8.5, 1.33, 13.52, 10.57], [12.48, 1.76, 6.75, 15.06], [18.43, 2.15, 3.02, 16.31], [28.36, 2.41, 1.81, 17.31], [43.68, 2.53, 0.34, 19.66], [61.85, 2.69, 0.04, 19.29], [95.3, 2.37, 0.19, 17.43], [140.3, 2.38, 0.33, 16.71], [207.8, 2.68, 0.04, 15.74]], "highest_potential_energy": {"eV": 19.97, "as_percent_of_the_kick": 81, "fs": 47.2, "the_struck_atom's_distance_from_its_site_Å": 2.57}, "most_kinetic_energy_of_another_atom": {"element": "O", "eV": 2.35, "fs": 18.4}, "closest_approaches_Å": {"Al–Al": 2.37, "Al–O": 1.47, "O–O": 1.34}, "error_of_the_PAW_files_for_two_free_atoms_that_close_as_percent_of_the_kick": {"Al–O": 0.2, "O–O": 0.1}}, "what_it_leaves_in_r²SCAN": {"kick_eV": 24.8, "the_struck_atom_ends": "sharing a site of O with an atom of O, 2.5 Å from its start", "empty_sites": [{"element": "O", "from_the_struck_atom's_site_Å": 0.0}], "atoms_out_of_place": 2, "those_atoms": [{"atom": "the struck O (number 4)", "moved_Å": 2.54, "nearest_site": "O", "from_that_site_Å": 0.73, "from_the_nearest_empty_site_or_its_periodic_image_Å": 2.54, "shares_that_site_with_number": 136, "neighbours_Å": [["O", 1.45], ["Al", 1.84], ["Al", 1.96], ["Al", 2.22]]}, {"atom": "another O (number 136)", "moved_Å": 0.74, "nearest_site": "O", "from_that_site_Å": 0.74, "from_the_nearest_empty_site_or_its_periodic_image_Å": 3.11, "shares_that_site_with_number": 4, "neighbours_Å": [["O", 1.45], ["Al", 1.84], ["Al", 1.9], ["Al", 2.34]]}], "atoms_that_took_a_like_atom's_site": 0, "stored_energy_eV": 11.4, "stored_as_percent_of_the_kick": 46}, "energies_by_method": {"about": "Single points in VASP, without spin, on the r²SCAN structures from the kick of 24.8 eV, each less the perfect cell's energy in the same method. They show how far the methods agree on the energies behind the threshold, and aren't thresholds themselves.", "potential_energy_of_its_highest_frame": {"r²SCAN": {"eV": 19.97}, "PBEsol": {"eV": 18.85, "percent_over_r²SCAN": -5.6}, "RPBE": {"eV": 19.42, "percent_over_r²SCAN": -2.7}, "HSE06": {"eV": 19.76, "percent_over_r²SCAN": -1.0}, "with_other_settings": {"r²SCAN on four k-points": {"eV": 20.0, "percent_over_r²SCAN": 0.1}}, "the_methods_agree_on_its_sign": true}, "energy_stored_in_the_relaxed_damage": {"r²SCAN": {"eV": 11.4}, "PBEsol": {"eV": 10.56, "percent_over_r²SCAN": -7.4}, "RPBE": {"eV": 10.86, "percent_over_r²SCAN": -4.8}, "HSE06": {"eV": 11.18, "percent_over_r²SCAN": -2.0}, "with_other_settings": {"r²SCAN on four k-points": {"eV": 11.43, "percent_over_r²SCAN": 0.2}}, "the_methods_agree_on_its_sign": true}, "spin": "In r²SCAN, a start from parallel moments on the atoms around the damage finds no lower state with spin."}, "projectiles_from_r²SCAN's_threshold_for_any_damage": {"about": "The least energy with which each could hand a free atom of this element 23.7 eV, in one head-on collision. These aren't a real ion's thresholds: it loses energy on its way in and pushes on several atoms at once, but in a compound can hand on more by way of another element's atom.", "ions_eV": {"H": 106.0, "He": 37.0, "B": 24.6, "F": 23.9, "Ar": 29.0, "As": 40.9, "Xe": 61.2}, "electron_keV": 151.0}, "repeats": [{"method": "PBEsol in place of r²SCAN, at its own lattice constants", "about": "Its search began at the main one's two deciding kicks, and has the same steps of 9.5%, so a smaller change may not show. Even two runs of one kick with the same settings can end differently, as tiny differences grow, so a change needn't come from what was altered.", "threshold_for_any_lasting_damage_eV": 23.7, "percent_over_the_main_one": 0, "kicks_that_left_no_damage_eV": [22.6], "kicks_that_left_damage_eV": [24.8]}], "further_tests": ["In one r²SCAN trajectory at about 890 K, the relaxed damage from the kick of 24.8 eV was still there after 0.5 ps.", "In one r²SCAN trajectory at about 260 K, the relaxed damage from the kick of 24.8 eV was still there after 0.5 ps."], "structures": {"about": "Lengths are in Å, positions are Cartesian, and atoms are counted from 0.", "primitive_cell": {"symbols": ["Al", "Al", "Al", "Al", "O", "O", "O", "O", "O", "O"], "cell": [[2.3763, 1.3719, 4.3244], [-2.3763, 1.3719, 4.3244], [0.0, -2.7439, 4.3244]], "positions": [[0.0, 0.0, 8.4078], [0.0, 0.0, 4.5653], [0.0, 0.0, 11.0518], [0.0, 0.0, 1.9213], [-0.9205, -1.3719, 5.4054], [0.9205, 1.3719, 7.5676], [1.6484, -0.1112, 5.4054], [-1.6484, 0.1112, 7.5676], [-0.7279, 1.4831, 5.4054], [0.7279, -1.4831, 7.5676]]}, "struck_atom_of_the_primitive_cell": 4, "supercell_in_primitive_vectors": [[2, -3, 0], [-3, 0, 2], [0, 2, -3]], "struck_atom_of_the_supercell": {"number": 4, "starts_at": [-5.671, -4.116, -3.243]}, "supercell_after_the_kick_of_24.8_eV": {"symbols": ["Al", "Al", "Al", "Al", "O", "O", "O", "O", "O", "O", "Al", "Al", "Al", "Al", "O", "O", "O", "O", "O", "O", "Al", "Al", "Al", "Al", "O", "O", "O", "O", "O", "O", "Al", "Al", "Al", "Al", "O", "O", "O", "O", "O", "O", "Al", "Al", "Al", "Al", "O", "O", "O", "O", "O", "O", "Al", "Al", "Al", "Al", "O", "O", "O", "O", "O", "O", "Al", "Al", "Al", "Al", "O", "O", "O", "O", "O", "O", "Al", "Al", "Al", "Al", "O", "O", "O", "O", "O", "O", "Al", "Al", "Al", "Al", "O", "O", "O", "O", "O", "O", "Al", "Al", "Al", "Al", "O", "O", "O", "O", "O", "O", "Al", "Al", "Al", "Al", "O", "O", "O", "O", "O", "O", "Al", "Al", "Al", "Al", "O", "O", "O", "O", "O", "O", "Al", "Al", "Al", "Al", "O", "O", "O", "O", "O", "O", "Al", "Al", "Al", "Al", "O", "O", "O", "O", "O", "O", "Al", "Al", "Al", "Al", "O", "O", "O", "O", "O", "O", "Al", "Al", "Al", "Al", "O", "O", "O", "O", "O", "O", "Al", "Al", "Al", "Al", "O", "O", "O", "O", "O", "O", "Al", "Al", "Al", "Al", "O", "O", "O", "O", "O", "O", "Al", "Al", "Al", "Al", "O", "O", "O", "O", "O", "O"], "cell": [[11.8813, -1.3719, -4.3244], [-7.1288, -9.6036, -4.3244], [-4.7525, 10.9755, -4.3244]], "positions": [[-4.75, -2.73, -0.23], [-4.78, -2.81, -4.03], [-4.75, -2.74, 2.41], [-4.75, -2.74, -6.71], [-5.09, -6.55, -3.69], [-3.83, -1.37, -1.08], [-3.08, -2.84, -3.24], [-6.39, -2.63, -1.09], [-5.48, -1.27, -3.24], [-3.98, -4.19, -1.07], [-4.75, -5.48, 4.08], [-4.76, -5.48, 0.23], [-4.76, -5.49, 6.71], [-4.7, -5.27, -2.43], [-5.67, -6.86, 1.08], [-3.83, -4.11, 3.24], [-3.11, -5.6, 1.07], [-6.4, -5.38, 3.24], [-5.47, -4.0, 1.09], [-4.02, -6.97, 3.24], [-7.13, 1.37, -0.24], [-7.13, 1.37, -4.08], [-7.11, 1.38, 2.39], [-7.13, 1.38, -6.73], [-8.05, 0.0, -3.24], [-6.22, 2.74, -1.09], [-5.49, 1.26, -3.25], [-8.77, 1.48, -1.08], [-7.87, 2.85, -3.26], [-6.4, -0.11, -1.08], [2.37, -6.86, -0.25], [2.38, -6.86, -4.09], [2.36, -6.86, 2.39], [2.37, -6.86, -6.73], [1.46, -8.23, -3.25], [3.3, -5.48, -1.08], [4.02, -6.97, -3.24], [0.73, -6.75, -1.09], [1.66, -5.38, -3.25], [3.1, -8.34, -1.08], [0.01, -2.74, -0.23], [0.02, -2.73, -4.08], [-0.01, -2.75, 2.41], [0.0, -2.75, -6.72], [-0.87, -4.09, -3.24], [0.93, -1.36, -1.08], [1.66, -2.85, -3.24], [-1.63, -2.62, -1.08], [-0.72, -1.25, -3.24], [0.74, -4.22, -1.08], [0.0, -5.49, 4.08], [0.0, -5.49, 0.24], [0.01, -5.48, 6.73], [0.02, -5.49, -2.4], [-0.92, -6.86, 1.07], [0.91, -4.12, 3.24], [1.64, -5.6, 1.08], [-1.65, -5.38, 3.23], [-0.73, -4.01, 1.08], [0.72, -6.97, 3.24], [-2.42, 1.35, -0.24], [-2.38, 1.37, -4.08], [-2.39, 1.36, 2.4], [-2.38, 1.37, -6.72], [-3.3, 0.0, -3.24], [-1.49, 2.73, -1.08], [-0.73, 1.27, -3.23], [-4.04, 1.48, -1.09], [-3.11, 2.85, -3.24], [-1.65, -0.11, -1.09], [-2.39, -1.38, 4.09], [-2.37, -1.37, 0.24], [-2.38, -1.37, 6.74], [-2.37, -1.36, -2.4], [-3.29, -2.74, 1.08], [-1.48, -0.02, 3.25], [-0.73, -1.49, 1.09], [-4.03, -1.27, 3.25], [-3.14, 0.09, 1.08], [-1.65, -2.86, 3.25], [-4.75, 2.74, 4.08], [-4.76, 2.75, 0.23], [-4.75, 2.74, 6.73], [-4.76, 2.74, -2.41], [-5.67, 1.37, 1.08], [-3.83, 4.11, 3.24], [-3.12, 2.64, 1.08], [-6.38, 2.85, 3.24], [-5.48, 4.23, 1.07], [-4.02, 1.26, 3.25], [4.75, -2.74, -0.24], [4.75, -2.74, -4.09], [4.75, -2.74, 2.4], [4.76, -2.74, -6.73], [3.84, -4.12, -3.25], [5.67, -1.37, -1.08], [6.39, -2.85, -3.24], [3.11, -2.63, -1.08], [4.03, -1.26, -3.25], [5.48, -4.22, -1.08], [2.44, 1.38, -0.3], [2.38, 1.37, -4.09], [2.36, 1.34, 2.48], [2.37, 1.37, -6.73], [1.47, 0.01, -3.23], [3.36, 2.74, -1.17], [4.04, 1.26, -3.26], [0.74, 1.5, -1.05], [1.65, 2.85, -3.25], [3.12, -0.11, -1.09], [2.37, -1.39, 4.1], [2.38, -1.37, 0.25], [2.38, -1.37, 6.73], [2.38, -1.37, -2.4], [1.46, -2.74, 1.08], [3.3, -0.01, 3.26], [4.02, -1.48, 1.08], [0.73, -1.28, 3.25], [1.66, 0.11, 1.09], [3.1, -2.86, 3.25], [-0.03, 5.49, -0.27], [0.0, 5.49, -4.09], [-0.01, 5.49, 2.41], [0.0, 5.49, -6.73], [-0.94, 4.12, -3.26], [0.91, 6.85, -1.08], [1.65, 5.38, -3.25], [-1.67, 5.6, -1.09], [-0.73, 6.97, -3.24], [0.67, 4.04, -1.15], [0.0, 2.75, 4.09], [-0.11, 2.72, 0.22], [-0.01, 2.74, 6.73], [0.0, 2.76, -2.42], [-1.0, 1.32, 1.07], [0.92, 4.19, 3.29], [1.11, 2.43, 1.55], [-1.63, 2.85, 3.23], [-0.73, 4.25, 1.06], [0.7, 1.19, 3.34], [0.0, 0.0, 8.42], [-0.01, -0.01, 4.59], [0.0, 0.01, 11.06], [-0.01, -0.01, 1.93], [-0.92, -1.38, 5.42], [0.92, 1.37, 7.57], [1.65, -0.12, 5.42], [-1.65, 0.11, 7.58], [-0.74, 1.48, 5.42], [0.74, -1.48, 7.58], [-2.37, 6.86, 4.09], [-2.38, 6.86, 0.24], [-2.37, 6.87, 6.73], [-2.38, 6.86, -2.41], [-3.29, 5.49, 1.08], [-1.45, 8.23, 3.24], [-0.71, 6.74, 1.08], [-4.01, 6.97, 3.24], [-3.1, 8.33, 1.09], [-1.65, 5.38, 3.24], [7.13, -1.39, 4.08], [7.13, -1.37, 0.24], [7.13, -1.38, 6.72], [7.12, -1.38, -2.4], [6.21, -2.75, 1.09], [8.04, 0.0, 3.24], [8.77, -1.48, 1.09], [5.48, -1.26, 3.24], [6.4, 0.11, 1.08], [7.86, -2.87, 3.25], [4.77, 5.5, -0.24], [4.75, 5.49, -4.09], [4.81, 5.51, 2.4], [4.75, 5.49, -6.73], [3.84, 4.12, -3.26], [5.68, 6.86, -1.08], [6.4, 5.38, -3.25], [3.11, 5.58, -1.07], [4.02, 6.97, -3.24], [5.5, 4.02, -1.08], [4.74, 2.75, 4.07], [4.77, 2.76, 0.24], [4.75, 2.74, 6.72], [4.77, 2.75, -2.42], [3.82, 1.38, 1.08], [5.69, 4.12, 3.25], [6.41, 2.64, 1.08], [3.09, 2.88, 3.21], [4.12, 4.28, 1.09], [5.47, 1.27, 3.24]]}}, "run_times": ["r²SCAN relaxation of the crystal's own cell in VASP (10 atoms): 78 s on 16 vCPUs (AMD EPYC).", "r²SCAN relaxation in VASP (190 atoms): 475 s on 32 vCPUs (AMD EPYC).", "a leg of a r²SCAN trajectory in VASP, 8 runs (190 atoms): 686 to 3,746 s each on 32 vCPUs (AMD EPYC, Intel Xeon).", "r²SCAN relaxation after a trajectory, in VASP (190 atoms): 427 s on 32 vCPUs (AMD EPYC).", "single points in VASP (r²SCAN, PBEsol, RPBE), 3 runs (190 atoms): 118 to 386 s each on 32 vCPUs (AMD EPYC, Intel Xeon).", "single point in VASP (r²SCAN), 4 runs (190 atoms): 205 to 545 s each on 32 vCPUs (AMD EPYC, Intel Xeon).", "single points in VASP (r²SCAN, HSE06), 3 runs (190 atoms): 716 to 787 s each on 32 vCPUs (AMD EPYC).", "r²SCAN single point in VASP, with Bader's charges by critic2 (190 atoms): 174 s on 32 vCPUs (AMD EPYC).", "PBEsol relaxation of the crystal's own cell in VASP (10 atoms): 65 s on 16 vCPUs (AMD EPYC).", "PBEsol relaxation in VASP (190 atoms): 177 s on 32 vCPUs (AMD EPYC).", "a leg of a PBEsol trajectory in VASP, 2 runs (190 atoms): 1,982 to 3,275 s each on 32 vCPUs (AMD EPYC, Intel Xeon).", "PBEsol relaxation after a trajectory, in VASP (190 atoms): 225 s on 32 vCPUs (AMD EPYC)."]}